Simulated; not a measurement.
{"formula": "Ag5Cl5F2", "space_group": "C2/m", "property": "orbital make-up of the electronic states", "method": {"name": "r²SCAN, with Löwdin's projections of the states", "program": "our DFT code", "known_error": "In our tests on 61 crystals, our DFT code and VASP agreed within 0.05 eV on a centre and 1 point on a share nine times in ten, but another choice of orbitals often changes a share by 10 to 60% of itself, and typically moves a centre by 0.1 eV, or by 0.3 for an early metal's d and 0.7 for a metal's p."}, "notes": ["Our DFT code projects the states on free atoms' orbitals, made orthogonal by Löwdin's method, and our own script averages over energy, so counts and shares are approximate.", "A shell's centre is the mean energy of the middle 80% of its filled states, over all its element's atoms, and its marks are the means around their 10% and 90% points. Its count includes its share of the bonds, so a formally empty shell has one too.", "What a shell has below the lowest energy that is counted, as in the 2s bands of N, O and F, is left out, so its count can be short.", "Energies are from the Fermi level, and states are counted down to −12 eV. A shell may have gaps between its marks, so its centre is a mean and needn't be a level. Weight in a distant band can pull a mark far out, and the centre too.", "Densities of states are of both spins, and are converged to about 5%, except beside narrow peaks and in dips. Those at the Fermi level are averaged over about 0.1 eV, so beside a steep edge they take in its tail.", "The rest of the states lies in shells that aren't named, such as most elements' outer s, or in no orbital, as between the atoms. Most metals' empty p shells aren't projected on, so their neighbours' counts and shares take in part of that weight.", "The remaining notes are on the crystal's structure and ground state.", "Without a U, r²SCAN can turn an insulating oxide or halide with moments into a metal.", "r²SCAN can give a metal moments that are too large, or that the real one lacks, and can choose the wrong order."], "structure": {"cell": {"a": 12.761, "b": 3.653, "c": 10.675, "beta": 85.82}, "sites": [["Ag", "2a", 0, 0, 0], ["Ag", "4i", 0.118, 0, 0.6028], ["Ag", "4i", 0.3754, 0, 0.7462], ["Cl", "2d", 0, 0.5, 0.5], ["Cl", "4i", 0.2501, 0, 0.3388], ["Cl", "4i", 0.3665, 0, 1.0043], ["F", "4i", 0.0173, 0, 0.2348]], "relaxed_in": "r²SCAN", "starting_structure": "a calculated one from the Alexandria database"}, "values": {"filled_shells": {"Ag 4d": {"electrons_per_atom": 9.7, "centre_eV": -2.44, "lower_mark_eV": -4.5, "upper_mark_eV": -0.9}, "Cl 3p": {"electrons_per_atom": 5.5, "centre_eV": -3.25, "lower_mark_eV": -5.0, "upper_mark_eV": -0.9}, "F 2p": {"electrons_per_atom": 5.7, "centre_eV": -3.36, "lower_mark_eV": -4.6, "upper_mark_eV": -0.9}}, "states_at_the_fermi_level_per_eV_per_atom": 0.37, "mean_states_per_eV_per_atom_in_ranges_from_the_fermi_level": {"−1.5 to 0 eV": 0.93, "−0.3 to 0 eV": 0.43, "0 to 0.3 eV": 0.49, "0 to 1.5 eV": 0.11}, "shares_at_the_fermi_level_percent": {"Ag 4d": 50, "Cl 3p": 39, "F 2p": 9, "the rest": 2}, "states_at_the_fermi_level_per_eV_per_atom_of_its_element": {"Ag 4d": 0.44, "Cl 3p": 0.35, "F 2p": 0.2}}, "ground_state": {"method": "r²SCAN", "program": "our DFT code", "energy_above_hull_meV_per_atom": 21, "magnetic_order": "antiferromagnetic"}, "notes_on_the_results": {"notes": ["Within 1.5 eV of the Fermi level the density of states, per eV and atom and averaged over about 0.1 eV, is highest (1.42) at the lower end of that range. Within 1.5 eV of the Fermi level it is lowest (0.000) at +1.45 eV."]}, "run_times": {"this_property": ["Our DFT code, r²SCAN single point with density of states, 2 runs (24 atoms, 120 k-points, 756-point k-mesh for the density of states, spin-polarised): 13 to 22 min each on 16 vCPUs (AMD EPYC)."]}}